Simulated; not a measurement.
{"formula": "KIrIO6", "space_group": "P312", "property": "refractive index and optical absorption", "method": {"name": "r²SCAN by independent particles, moved to HSE06's gap, without excitons, local fields, phonons or spin–orbit coupling", "program": "The DFT code (and the DFT code for the ground state's spin–orbit coupling)", "known_error": "We have no test on magnets, and in our tests on 54 other crystals with direct gaps over 1.2 eV, it missed the refractive index measured below the gap by 3% on average."}, "notes": ["Spin–orbit coupling, which is left out, may change the gap and this spectrum.", "The onsets share the error of HSE06's gap. In our one test on a magnet of a 4d or 5d metal HSE06's gap was about 2 eV wider than the measured one, and in 44 magnetic insulators of 3d metals it missed by 0.7 eV on average.", "The remaining notes are on the crystal's structure and ground state.", "The magnetic orders were compared without spin–orbit coupling, which is strong on Ir, and can change which is lowest.", "r²SCAN can choose the wrong magnetic order, or give one to a crystal that really has none."], "caution": "Some of these results are doubtful; see the notes after them.", "structure": {"cell": {"a": 5.219, "c": 5.977}, "sites": [["K", "1a", 0, 0, 0], ["Ir", "1d", "1/3", "2/3", 0.5], ["I", "1f", "2/3", "1/3", 0.5], ["O", "6l", 0.3781, 0.0085, 0.6792]], "relaxed_in": "r²SCAN", "starting_structure": "a calculated one, made by putting other elements into a structure from the Materials Project or the Crystallography Open Database and relaxing it with the learned potential PET-OMat"}, "values": {"refractive_index_at_long_wavelengths": 2.17, "electronic_permittivity": 4.75, "refractive_index_at_589_nm": 2.06, "refractive_index_at_589_nm_by_polarisation": {"across c": 2.11, "along c": 1.88}, "birefringence_at_long_wavelengths": 0.517, "birefringence_at_589_nm": 0.424, "abbe_number": null, "onset_of_direct_absorption_at_1_per_μm_eV": 1.67, "onset_above_band_gap_eV": 0.02, "onset_of_direct_absorption_at_10_per_μm_eV": 1.86, "direct_absorption_at_589_nm_per_μm": 14, "efficiency_of_an_ideal_solar_cell_0.5_μm_thick_by_direct_absorption_percent": 26.9}, "ground_state": {"method": "r²SCAN", "program": "The DFT code, and the DFT code for spin–orbit coupling, in r²SCAN's locally collinear form", "energy_above_hull_meV_per_atom": 52, "magnetic_order": "ferromagnetic", "kind_of_order_is_decided_in_this_method": false}, "notes_on_the_results": {"notes": ["Every transition is moved up by 1.18 eV, which makes the least direct gap 1.65 eV, as in HSE06. That is also its band gap.", "The transition across r²SCAN's least direct gap, at M, is forbidden or nearly so: its Kane energy 2|p|²/m is under 0.01 eV. No transition at that point up to 3.0 eV higher has a mean Kane energy of 1 eV.", "Some polarisation reaches 1 per μm at 1.65 eV, but from 2.96 to 3.40 eV none does, and only at 3.81 eV do they all. By axis, it is first reached at 1.65 eV across c and 3.51 eV along c. In between, the strongest absorption falls back to 0.00 per μm, at 3.14 eV.", "Up to 9 eV, the mean ε₂, smoothed by 0.1 eV, has 5 peaks, of which the lowest in energy and the most prominent are 3.5 at 1.9 eV, 4.7 at 3.6 eV, 4.4 at 7.4 eV and 3.3 at 8.2 eV.", "Light of 589 nm lies above the direct gap, so the index there is the real part of a complex one, which we haven't tested and which can change fast with the wavelength. The mean index doesn't rise from 656 nm to 486, where it is 2.77 and 1.80, so it has no Abbe number.", "The mean indices, the absorption, its onsets and the efficiency are from n and k averaged over the three principal polarisations, whose permittivities are the eigenvalues of the complex tensor. The electronic permittivity is the mean of those eigenvalues in the static limit, and so needn't be the mean index squared. At 589 nm the three polarisations have indices of 1.88, 2.01 and 2.29, and coefficients 4πk/λ of 0.22, 10 and 33 per μm. The calculated state has less symmetry than the space group, so the principal polarisations aren't those that the space group singles out, and this spectrum is that of one domain. A figure across c is from ε averaged over that plane. The onsets that are given for single polarisations are for linear ones, which needn't be these. Where the polarisations differ much, a real film or powder can be far from their mean, depending on its grains' size and orientation.", "Sunlight (AM1.5G) offers 24.1 mA/cm² above the band gap of 1.65 eV, of which a film 500 nm thick on a mirror, with no reflection at its front, absorbs 21.7. With only the radiative loss of a perfect absorber with that gap, a film's efficiency would be 26.9%. That is as uncertain as the absorption near the edge.", "The shift exceeds the gap that it corrects, so the strength of the absorption near the edge is uncertain. Where that absorption is strong, the index is uncertain too, even at long wavelengths. In a magnet one shift for all transitions is crude, and those within an ion's own shell, which colour many such crystals, are missing. Its magnetic order, with its orbitals, has less symmetry than the given structure, and so adds to any difference between polarisations. Domains, or warmth, would average that part out. If p, d or f levels of Ir and I form a band edge, spin–orbit coupling mixes them, which can brighten a weak or forbidden transition, though not one that parity forbids, and can shrink the spread between polarisations.", "The order of its orbitals, or a slight distortion, splits polarisations that the given structure makes alike, so the spread of the onsets is unsure, and the birefringence may owe something to that order.", "The remaining notes are on the crystal's structure and ground state.", "The magnetic order is undecided, since the lowest states are too close to rank with confidence.", "A distortion to a lower symmetry strains the crystal by up to 1.7% and shifts atoms by up to 0.06 Å, which is averaged out in the structure that is given.", "Without a U, the gap in r²SCAN of a compound with moments on an open d shell can be several times too narrow.", "The two runs' gaps are 0.38 eV with the coupling and 0.42 eV without it. The gap with the coupling is given as it stands, so its difference from the ground state's own gap includes the change of PAW data. The spins' common axis was held where it started, and another may be lower in energy.", "With spin–orbit coupling, Ir's spin density can point many ways within each atom, and r²SCAN has no unique form for that. The run with it takes the locally collinear form, which follows the spin's direction at each point. The gap and Ir's spin can depend strongly on that choice, and on the code. The projected form, which is the DFT code's default and takes only the spin along one axis, tends to give narrower gaps, and the multicollinear form wider ones. None is known to be the most accurate."]}, "run_times": {"this_property": ["HSE06 single point with band energies (9 atoms, 48 k-points, bands at 5 k-points, spin-polarised): 29 s on 16 vCPUs (Intel Xeon).", "r²SCAN single point with independent-particle optics (9 atoms, 252 k-points, 126-point k-mesh for the optics, 75 bands, k·p interpolation between the k-points, spin-polarised): 36 s on 16 vCPUs (Intel Xeon).", "r²SCAN single point with independent-particle optics (9 atoms, 252 k-points, 1 k-point for the optics, 17 empty bands, spin-polarised): 29 s on 16 vCPUs (Intel Xeon).", "Together these used 25 vCPU-minutes."]}}